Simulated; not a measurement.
{"formula": "Zr2TcIr", "space_group": "Fm-3m", "property": "optical response and colour of a metal", "method": {"name": "r²SCAN", "program": "dft", "known_error": "In our tests on 21 metals, its reflectance near 633 nm missed the measured one by 4 percentage points in the median, but by 19 to 28 in copper, TiN and AuAl₂, and in an earlier test by 38 in VN."}, "notes": ["The spectrum is that of independent particles, without local fields or spin–orbit coupling. The free electrons' damping isn't calculated, but taken as 0.1 eV. The transitions between bands are smeared by 0.1 eV, and their lifetimes, which would smooth peaks and dips, are left out.", "A reflectance is a flat surface's at normal incidence, and the colour is that of its mirror reflection in daylight. They and ε are means over polarisations. The film is free-standing and has that mean ε, and the sunlight is AM1.5G. The sphere is far smaller than the wavelength, and a value for a range is a mean over photon energy. The dip is the lowest clear local minimum from 390 to 750 nm, and its place is only rough.", "The lowest plasmon is taken as the first energy at which ε₁ rises through zero with an ε₂ under 2, or under 5 if that zero is sharp. The strongest peak of energy loss can lie far higher. Over 8 eV ε₁ often grazes zero, so the plasmon can be many eV wide, and another zero could have counted. Its energy hasn't been tested against measurement."], "values": {"unscreened_plasma_energy_of_free_electrons_eV": 4.1, "lowest_plasmon_eV": 13.57, "interband_onset_eV": null, "reflectance_percent": {"450 nm": 52, "550 nm": 53, "633 nm": 56, "650 nm": 56}, "permittivity_at_633_nm": {"ε1": 9.6, "ε2": 29}, "dip_in_reflectance": {"wavelength_nm": 480, "reflectance_percent": 51}, "interband_ε2": {"0.5 eV": 38, "0.75 eV": 33, "1 eV": 26, "1.25 eV": 23, "1.5 eV": 24, "2 eV": 28, "3 eV": 24, "5 eV": 13}, "colour_CIELAB": {"L*": 78, "a*": 2, "b*": 2, "C*": 2}, "sunlight_absorbed_by_an_opaque_piece_percent": 45, "daylight_through_a_10_nm_film_percent": 17, "absorption_of_a_small_sphere_in_water_um2_per_um3": {"400 to 700 nm": 8.8, "700 to 1350 nm": 4.3}, "mean_interband_ε2_from_800_to_2500_nm": 28}, "structure": {"cell": {"a": 6.556}, "sites": [["Zr", "8c", 0.25, 0.25, 0.25], ["Tc", "4a", 0, 0, 0], ["Ir", "4b", 0.5, 0.5, 0.5]], "relaxed_in": "r²SCAN", "starting_structure": "a calculated one from the Materials Project"}, "ground_state": {"method": "r²SCAN", "program": "dft", "energy_above_hull_meV_per_atom": 0, "magnetic_order": "none"}, "notes_on_the_results": {"notes": ["The mean ε₁ first rises through zero at 0.90 eV, but with an ε₂ of 31 that is too damped to count as a plasmon. The lowest zero that is sharp, or has little loss, is the plasmon at 13.57 eV.", "Up to 8 eV, the mean ε₂ of the transitions between bands has local peaks of 29 at 1.9 eV and 15 at 5.5 eV. It is already over 1 at 0.3 eV, the lowest energy that is looked at, so no onset is given. A clear window, in which it stays under 1 just above the plasmon, is looked for only where the plasmon lies under 5 eV.", "The absorption of a small sphere of it in water has no strong, clear peak between 0.5 and 5 eV, but rises to 40 μm² per μm³ by 5 eV. The sphere's plasmon needs ε₁ near −3.5 and a small ε₂."]}, "run_times": {"this_property": ["r²SCAN single point with independent-particle optics (4 atoms, 1,024 k-points, 70 bands, k·p interpolation between the k-points): 15 s on 4 vCPUs (AMD EPYC)."]}}